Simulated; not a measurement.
{"formula": "MgTi2O5", "space_group": "Cmcm", "property": "relaxed structure and ground state", "method": {"name": "AM05", "program": "VASP 6.6.1", "in_general": "The crystal is relaxed with density functional theory in VASP, a plane-wave PAW code, using AM05, a GGA functional, with spin. DFT starts from a learned potential's guess (PET-MAD or PET-OMat) where that lies near the starting structure, and from the starting structure too where the guess goes far. A few collinear magnetic orders are tried wherever a moment survives, and the relaxation keeps the starting symmetry unless such an order lowers it. All this is at 0 K, for perfectly ordered crystals, without zero-point energy, spin–orbit coupling, a Hubbard U or long-range dispersion forces. VASP gives the energies, forces and stresses, and our own optimiser moves the atoms and the cell, with the stress corrected for the finite cutoff.", "caveats": ["Real samples have Mg and Ti partly exchanged. This is the fully ordered structure."]}, "values": {"volume_Å3_per_atom": 11.34, "density_g_per_cm3": 3.66, "band_gap_eV": 2.82, "least_direct_gap_eV": 2.87, "magnetic_order": "none"}, "structure": {"cell": {"a": 3.725, "b": 9.72, "c": 10.02}, "sites": [["Mg", "4c", 0, 0.1968, 0.25], ["Ti", "8f", 0, 0.1327, 0.5666], ["O", "4c", 0, 0.7852, 0.25], ["O", "8f", 0, 0.0462, 0.1128], ["O", "8f", 0, 0.3137, 0.0617]], "relaxed_in": "AM05", "starting_structure": "a calculated one from the Materials Project", "before_relaxation": {"space_group": "Cmcm", "cell": {"a": 3.741, "b": 9.735, "c": 10.001}, "sites": [["Mg", "4c", 0, 0.1964, 0.25], ["Ti", "8f", 0, 0.1333, 0.5667], ["O", "4c", 0, 0.7832, 0.25], ["O", "8f", 0, 0.0469, 0.1132], ["O", "8f", 0, 0.3134, 0.0621]]}}, "notes_on_the_results": {"notes": ["Relaxed MgTi₂O₅: space group Cmcm, 16 atoms in the primitive cell, 11.34 Å³ per atom, 3.66 g/cm³", "Neighbours: Mg has 6 O (2 at 2.01, 2 at 2.05 and 2 at 2.20 Å). Ti has 6 O at 1.80 to 2.18 Å [TiO₆ octahedron, uneven bonds, angles 77 to 105°]. O1 has 2 Ti at 2.00 Å and 2 Mg at 2.05 Å. O2 has 2 Ti at 1.80 and 1.98 Å and 1 Mg at 2.01 Å. O3 has 3 Ti (2 at 1.93 and 1 at 2.18 Å, the nearest two 149° apart) and 1 Mg at 2.20 Å. The shortest Ti–Ti distance is 2.91 Å, Mg–Ti 3.10 Å and Mg–Mg 3.72 Å.", "Elemental O couldn't be calculated in AM05, so there is no formation energy.", "Magnetism: no moments survive from a start with parallel spins.", "Band gap (AM05): 2.82 eV, indirect, from Γ to the zone-boundary point k = (0, 1, 0). The least direct gap is 2.87 eV, at Γ. Here k is in the reciprocal axes of the conventional cell."]}, "run_times": {"this_calculation": ["VASP, AM05 single point, 2 runs (16 atoms): 44 s (24 k-points, spin-polarised, light settings) and 53 s (108 k-points) on 32 vCPUs (Intel Xeon).", "The learned potential PET-OMat, finite-difference Hessian to precondition DFT's relaxation (16 atoms): 10 s on 4 vCPUs (AMD EPYC).", "VASP, AM05 relaxation (16 atoms, 24 k-points, 3 steps): 64 s on 32 vCPUs (Intel Xeon).", "VASP, AM05 single point with band energies (16 atoms, 48 k-points, bands at 93 k-points): 2.5 min on 32 vCPUs (AMD EPYC).", "Together these used 2.8 vCPU-hours."]}}